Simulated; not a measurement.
{"formula": "Pb3Se2Cl2", "space_group": "C2/m", "property": "spin–orbit splittings at the band edges", "method": {"name": "r²SCAN with spin–orbit coupling", "program": "dft", "known_error": "In our tests on 11 semiconductors with no atom heavier than tellurium, r²SCAN's split-off energies were typically 5% under the measured ones (in Carrier and Wei, arXiv:cond-mat/0403409), while its gaps are usually too narrow, and its spin splittings have had only one test against measurement (Sakano et al., arXiv:1205.3005)."}, "notes": ["The bands, and so the gap, were made self-consistent with spin–orbit coupling, with no atom moved.", "The crystal has an inversion, which with time reversal keeps every level twofold, so no band's spins are split.", "Coordinates of k are in the reciprocal axes of the conventional cell.", "The remaining notes are on the crystal's structure and ground state.", "Without spin–orbit coupling, the gap in r²SCAN+rVV10 of a compound of Pb, Bi or Po can be far wider than the real one, as it is in PbTe and Bi₂Te₃.", "With spin–orbit coupling a gap in r²SCAN+rVV10 is usually too narrow, so it needn't be nearer the real one than the gap without."], "caution": "The crystal's structure or ground state is in some doubt; see the notes after the results.", "structure": {"cell": {"a": 14.287, "b": 4.344, "c": 6.885, "beta": 93.61}, "sites": [["Pb", "2a", 0, 0, 0], ["Pb", "4i", 0.2624, 0, 0.7446], ["Se", "4i", 0.3627, 0, 0.1171], ["Cl", "4i", 0.1064, 0, 0.3697]], "relaxed_in": "r²SCAN+rVV10", "starting_structure": "a calculated one from the Alexandria database"}, "values": {"r²SCAN_gap_without_the_coupling_eV": 1.56, "r²SCAN_gap_with_the_coupling_eV": 1.07, "valence_top_at": "near k = (1, 0, −0.21)", "conduction_bottom_at": "near k = (1, 0, −0.12)", "valence_spin_splitting_meV": 0, "valence_spin_splitting_coefficient_α_eV_Å": 0, "conduction_spin_splitting_meV": 0, "conduction_spin_splitting_coefficient_α_eV_Å": 0}, "ground_state": {"method": "r²SCAN+rVV10", "program": "dft", "energy_above_hull_meV_per_atom": 71, "magnetic_order": "none"}, "notes_on_the_results": {"notes": ["Without the coupling, neither edge is a threefold level that lies clear of the other bands, so no split-off energy is given.", "The remaining notes are on the crystal's structure and ground state.", "The crystal's relaxation moved far from the starting structure."]}, "run_times": {"this_property": ["r²SCAN single point, 2 runs (7 atoms): 12 s (48 k-points) and 27 s (200 k-points) on 4 vCPUs (Intel Xeon).", "r²SCAN single point with band energies, 4 runs (7 atoms, 48 k-points): from 5 s to 14 s (both of those: bands at 44 k-points) on 4 vCPUs, summing to 40 s.", "r²SCAN+SOC single point with band energies (7 atoms, 48 k-points, with a search for the band edges over many further k-points): 12 s on 16 vCPUs (Intel Xeon).", "Together these used 8.5 vCPU-minutes."]}}